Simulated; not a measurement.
{"film": "amorphous Ga–Zn oxide (Ga:Zn = 1:1)", "defect": "one added H", "method": "Plane-wave PAW DFT in VASP 6.6.1, with the potentials In_d, Ga_d_GW, Zn, O and H, at 450 eV, in a periodic amorphous cell of about 72 metal atoms, made self-consistent at the one k-point (¼, ¼, ¼). Each run begins with a rough one in PBEsol, which in a charged cell gives a BRMIX warning, as it starts from neutral atoms. Every run is a single point at a structure that r²SCAN relaxed in our DFT code, in a cell that a learned potential had quenched. A defect's structure is a minimum from a search about one site. It needn't be the lowest there, nor its charge the stable one. The cell has one defect for about 100 O, and a uniform background cancels any charge. Its O are matched to the perfect film's by the least movement, which also names any vacant site, and a distance from the defect is from the nearest of that site and its H. r²SCAN and LAK are meta-GGAs, and HSE06 is a screened hybrid. A shift is a core electron's binding energy, as XPS sees it, less its element's mean in the perfect cell. An initial-state shift has no hole, and is that of the depth of r²SCAN's 1s level, for the metals too. A shift with the hole comes from the cost in total energy of taking an electron from one atom's O 1s, In 3d, Ga 2p or Zn 2p shell and out of the cell, while the valence electrons relax, without spin, and the atoms and the other core electrons are held. That cost less the 1s level's depth is set against its mean over eight O, or two atoms of that metal, drawn at random from the perfect cell, and the difference is added to the initial-state shift. A defect's cell is aligned with the perfect one on the levels of the half of the atoms that lie furthest from the defect. The atoms described are any hydroxyl's O, the nearest metal to any H on metal and, where electrons are trapped, the nearby metal or pair of metals whose spheres gain most s electrons in r²SCAN. Beside an H, those must also match the metals that hold the electrons in our DFT code. If that leaves no O or no metal, the most changed one is added, which is that within 4 Å whose 1s level the defect moves most, up or down. In, Ga and Zn count as bonded to O within 2.65, 2.35 and 2.5 Å, and to H within 2.45, 2.2 and 2.25, and H to O within 1.3.", "film's_making": "The film is modelled by 8 cubic, periodic and stoichiometric cells of 162 atoms, with no surface and no hydrogen of their own. A learned potential cooled each from a melt, at 10 K/ps from 1,900 to 700 K, at no pressure. r²SCAN relaxed the cells to zero pressure, though a cube keeps a shear stress of about 1 GPa, and aged them: it put a vacancy (neutral, and +2) or a proton at each O, or a hydride beside each metal atom, relaxed, undid that and relaxed again, and kept any form that was over 0.04 eV lower with no O–O or metal–metal bond. A wider search can still find lower ones. A sputtered or ALD film isn't made so, and its structure may differ.", "known_errors": "An initial-state shift can have the wrong sign beside a defect: in our first 450 or so defects, r²SCAN's hole added 0.4 to 1.0 eV at a hydroxyl, and took 0.3 to 1.0 eV from a metal with trapped electrons, 0.2 ± 0.1 from a hydride's metal and 0.1 ± 0.2 from an O beside a vacancy. Beside a charged defect that was alone, with no free carriers, the shifts would be roughly 0.2 eV higher for each positive charge and lower for each negative one, which can be 100% of them, and that isn't added. The few drawn atoms leave the zero of the shifts with a hole unsure by about 0.04 eV, or 8% of a shift of 0.5 eV. In five defects' cells, a cutoff of 600 eV or four k-points moved r²SCAN's shifts by at most 0.01 eV, or 2% of their mean size. Between gases, such shifts were within about 5% of those of PySCF with all electrons, though each metal had only two or three gases. No larger cell was tried, and no second code has repeated a film.", "lab_check": "Against hydroxyls' measured O 1s shifts in eight crystalline hydroxides and oxyhydroxides, r²SCAN's were 14% (0.16 eV) off on average, mostly too small, which passes our bar of 25%. LAK's and HSE06's were 12% off. In amorphous InGaZnO₄, ZnGa₂O₄ and ZnAl₂O₄, seven separations of O 1s from a metal's line, less the same in that metal's own oxide, were 92% (0.23 eV) off in r²SCAN, which misses that bar, though the sources themselves scatter by 0.1 to 0.3 eV. The shifts of metal–metal bonds in GaSe and InSe had the right sign and were 33% too small, but are too few for a test. No shift at a vacancy or a hydride was checked.", "series": "XPS shifts: added H atoms in amorphous Ga–Zn oxide (Ga:Zn = 1:1)", "cell": {"name": "cell 6, site 135", "atoms_with_no_defect": "Ga36 Zn36 O90", "side_Å": 12.66, "film's_density_g/cm³": 5.17}, "charge": "−1", "hydrogen_is": "H on metal", "atoms_within_4_Å_of_the_defect_or_described_below,_by_their_numbers_in_this_cell,_xyz_in_Å": "H 162: 0.00 0.00 0.00; Ga 22: -1.04 -0.92 -0.67; O 116: 2.19 0.38 0.28; O 83: -1.05 0.13 -2.34; O 125: -0.22 -2.38 1.06; O 88: -0.51 0.38 2.54; O 148: -2.60 -0.79 0.43; Zn 38: 2.41 -0.72 -1.34; Zn 36: 0.46 -1.41 2.52; Ga 21: -2.27 0.14 2.04; O 129: -0.99 -2.64 -1.33; Ga 3: 0.90 -3.06 -0.35; O 135: 2.21 1.02 -2.24; Zn 46: 0.45 1.50 -2.95; O 92: -1.55 2.86 0.72; Zn 43: -0.42 3.31 -0.73; O 113: 1.39 3.13 -0.03; O 97: 1.69 -2.37 -1.87; Ga 24: 2.72 2.04 -0.71; Ga 28: 3.13 -0.07 1.73; O 127: -0.92 2.83 -2.54; Zn 70: -2.44 1.59 -2.72", "about_this_form": ["A wider search in r²SCAN has since found a lower form at this site and charge.", "This form came from a search for H on metal, which usually isn't the lowest at this charge: in r²SCAN a hydroxyl beside a metal–metal bond is often lower."], "atoms": [{"line": "O 1s of atom 125", "is": "the most changed O within 4 Å", "neighbours_(and_how_many_O_each_metal_has)": "Zn at 1.88 Å (4 O), Ga at 1.92 Å (5 O), Zn at 1.95 Å (4 O)", "from_the_defect_Å": 2.62, "in_the_perfect_film": "Ga at 1.88 Å (4 O), Ga at 1.89 Å (4 O), Zn at 1.92 Å (4 O)", "moved_from_there_Å": 0.59, "initial-state_shift_in_r²SCAN_eV": -0.71, "of_which_the_change_from_the_perfect_film_eV": -0.92, "shift_with_the_hole_eV": {"r²SCAN": -0.85, "LAK": -0.88, "HSE06": -0.91}}, {"line": "Ga 2p of atom 22", "is": "the nearest metal to an H on metal", "neighbours": "O at 1.85, 1.92 and 1.96 Å; H at 1.54 Å; nearest metal Ga at 2.91 Å", "from_the_defect_Å": 1.54, "in_the_perfect_film": "O at 1.83, 1.86, 1.86 and 1.88 Å; nearest metal Ga at 3.00 Å", "moved_from_there_Å": 0.53, "initial-state_shift_in_r²SCAN_eV": -0.33, "of_which_the_change_from_the_perfect_film_eV": -0.56, "shift_with_the_hole_eV": {"r²SCAN": -0.47, "LAK": -0.45, "HSE06": -0.51}}], "other_atoms_within_4_Å": {"columns": "the atom (and its neighbours), its distance from the defect in Å, its initial-state shift in r²SCAN, and the change in that from the perfect film, in eV", "rows": ["O 116 (Ga2Zn) 2.24 -0.62 -0.10", "O 83 (Ga2Zn2, was Ga2Zn) 2.56 -0.23 -0.41", "O 88 (Ga2Zn) 2.62 0.04 -0.07", "O 148 (Ga3) 2.75 0.32 -0.18", "Zn 38 (4 O) 2.85 -0.13 -0.11", "Zn 36 (4 O) 2.92 -0.07 -0.18", "Ga 21 (4 O) 3.06 0.11 0.04", "O 129 (Ga3, was Ga2Zn) 3.12 -0.67 -0.53", "Ga 3 (5 O, was 4 O) 3.21 -0.65 -0.37", "O 135 (GaZn3) 3.31 0.15 -0.05", "Zn 46 (4 O) 3.34 0.29 -0.01", "O 92 (GaZn2) 3.34 -0.45 0.08", "Zn 43 (4 O) 3.42 -0.31 -0.09", "O 113 (Ga2Zn) 3.42 -0.03 0.00", "O 97 (GaZn2) 3.46 -0.46 -0.39", "Ga 24 (5 O) 3.48 -0.28 0.00", "Ga 28 (4 O) 3.57 -0.22 -0.04", "O 127 (Zn4) 3.91 -0.07 -0.51", "Zn 70 (4 O) 3.99 -0.01 -0.08"]}, "initial-state_shifts_in_r²SCAN_of_the_cell's_90_O": {"mean_change_from_the_perfect_film_of_the_11_within_4_Å_eV": -0.28, "greatest_eV": {"here": 1.18, "at_the_same_sites_in_the_perfect_film": 1.06}, "number_over_+0.8_eV": {"here": 3, "at_the_same_sites_in_the_perfect_film": 1}}, "rough_addition_to_the_shifts_beside_the_defect_if_it_were_alone,_with_no_background_or_free_carriers,_as_a_point_charge_in_the_film's_calculated_static_permittivity_eV": -0.24, "mean_seconds_for_one_hole_on_16_vCPUs,_with_the_last_two_starting_from_r²SCAN's_orbitals": {"the start in PBEsol": 223, "r²SCAN": 265, "LAK": 270, "HSE06": 2380}, "run_times": ["r²SCAN ground state, with core levels and field gradients, in VASP, 2 runs (162 to 163 atoms): 509 to 529 s each on 16 vCPUs (AMD EPYC, Intel Xeon).", "single points with a core hole in r²SCAN, then LAK, then HSE06, in VASP, 2 runs (163 atoms): 3,031 to 3,245 s each on 16 vCPUs (AMD EPYC, Intel Xeon).", "LAK ground state, with core levels and field gradients, in VASP (163 atoms): 632 s on 16 vCPUs (Intel Xeon).", "HSE06 ground state, with core levels and field gradients, in VASP (163 atoms): 2,542 s on 16 vCPUs (Intel Xeon)."]}